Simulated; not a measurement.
{"formula": "Cu2CdI4", "space_group": "P-42m", "property": "Bader charges", "method": {"name": "r²SCAN+rVV10, with Bader's analysis of the density", "program": "our DFT code", "known_error": "In our tests on over 100 crystals, our DFT code's and VASP's mean charges of an element differed by 0.01 e in the median, and by about 0.3 e at most, in perchlorates, where our DFT code's match a calculation with all the electrons."}, "notes": ["A Bader charge is not an oxidation state: in a salt it's usually smaller, and in an alloy it also counts how the atoms share the space.", "Our own script averages the atoms' charges, and gives any maximum of the density on a bond between two like atoms of a non-metal or metalloid to those atoms.", "The values leave out spin–orbit coupling.", "The remaining notes are on the crystal's structure and ground state.", "r²SCAN binds monovalent Cu in halides too weakly against divalent Cu and the metal, by 0.3 to 0.5 eV for each Cu atom in our tests against measurement. So it makes the real CuCl, CuBr and CuI unstable, and halides with less Cu too stable.", "r²SCAN+rVV10 puts Cu's and Ag's filled d levels too high, so such a compound's gap is typically 1 to 2 eV too narrow, and can close.", "With spin–orbit coupling a gap in r²SCAN+rVV10 is usually too narrow, so it needn't be nearer the real one than the gap without."], "structure": {"cell": {"a": 6.065, "c": 6.145}, "sites": [["Cu", "2e", 0.5, 0, 0], ["Cd", "1b", 0.5, 0.5, 0.5], ["I", "4n", 0.2325, 0.2325, 0.24]], "relaxed_in": "r²SCAN+rVV10", "starting_structure": "a calculated one from the Open Quantum Materials Database"}, "values": {"mean_charges_e": {"Cu": 0.38, "Cd": 0.8, "I": -0.39}, "mean_basin_volumes_Å3": {"Cu": 16.8, "Cd": 22.6, "I": 42.5}}, "ground_state": {"method": "r²SCAN+rVV10", "program": "our DFT code", "energy_above_hull_meV_per_atom": 32, "magnetic_order": "none"}, "run_times": {"this_property": ["Our DFT code, r²SCAN+rVV10 single point with Bader charges (7 atoms, 180 k-points): 26 s on 4 vCPUs (Intel Xeon)."]}}